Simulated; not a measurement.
{"formula": "Y3Mg2Ag", "space_group": "P4/mmm", "property": "relaxed structure and formation energy", "method": {"name": "r²SCAN", "program": "dft", "known_error": "On alloys and other crystals with few anions or none in our tests, it missed measured formation enthalpies by 0.05 eV per atom and volumes by 1.5% on average. Its competing phases and elements may have used any of our builds. Put on one zero, their energies agreed within 0.13 meV per atom in nine of ten, but about one magnetic run in fifty ended in another state."}, "notes": ["A learned potential took the relaxation's first steps, and DFT finished it. No distortion of lower symmetry was looked for, except any that an order of spins or orbitals brings, so the crystal may be unstable against one.", "The hull is built from a list of measured and predicted phases of these elements, in the same method. Most of those were relaxed by a learned potential and then loosely by DFT, which in a few left the potential's cell as it was.", "In our tests the cohesive energies of 22 transition metals missed by 0.4 eV per atom on average, and a compound carries its elements' errors in proportion.", "The states at the Fermi level are averaged over about 0.1 eV.", "A label such as Y1 counts that element's sites, in the structure's order.", "The formation energy is relative to hcp Y (ferromagnetic in r²SCAN, unlike the real metal; the moments lower that metal by about 40 meV per Y atom), hcp Mg and fcc Ag.", "Our list of phases has no other structure of this formula, so none was compared."], "caution": "Some of these results are doubtful; see the notes after them.", "structure": {"cell": {"a": 3.723, "c": 11.396}, "sites": [["Y", "1a", 0, 0, 0], ["Y", "2g", 0, 0, 0.3464], ["Mg", "2h", 0.5, 0.5, 0.1694], ["Ag", "1d", 0.5, 0.5, 0.5]], "relaxed_in": "r²SCAN", "before_relaxation": {"source": "a calculated one from the Alexandria database", "space_group": "P4/mmm", "cell": {"a": 3.755, "c": 11.155}, "sites": [["Y", "1a", 0, 0, 0], ["Y", "2g", 0, 0, 0.3417], ["Mg", "2h", 0.5, 0.5, 0.1673], ["Ag", "1d", 0.5, 0.5, 0.5]]}}, "values": {"formation_energy_eV_per_atom": -0.176, "energy_above_hull_meV_per_atom": 6, "cohesive_energy_eV_per_atom": 3.29, "band_gap_eV": 0.0, "states_at_fermi_level_per_eV_per_atom": 0.79, "unenhanced_sommerfeld_coefficient_mJ_per_K2_per_mol_of_atoms": 1.85, "density_g_per_cm3": 4.45, "volume_Å3_per_atom": 26.32, "magnetic_order": "ferromagnetic", "kind_of_order_is_decided_in_this_method": false, "net_moment_μB_per_formula_unit": 0.25, "dimensions_of_bonding": 3, "is_polar": false, "nearest_neighbours_Å": {"Y–Ag": 3.16, "Y–Mg": 3.26}, "neighbours": {"Y1": "8 Mg at 3.26 Å and 4 Y at 3.72 Å", "Y2": "4 Ag at 3.16 Å, 4 Mg at 3.32 Å and 5 Y (1 at 3.50 and 4 at 3.72 Å)", "Mg": "8 Y (4 at 3.26 and 4 at 3.32 Å)", "Ag": "8 Y at 3.16 Å [cube]"}, "shortest_distances_of_other_pairs_Å": {"Mg–Mg": 3.72, "Ag–Ag": 3.72, "Mg–Ag": 3.77}, "lowest_mixture_of_other_formulas": [{"formula": "YMg", "space_group": "Pm-3m", "share_of_atoms": 0.667, "formation_energy_eV_per_atom": -0.112, "structure_is_from": "the Materials Project"}, {"formula": "YAg", "space_group": "Pm-3m", "share_of_atoms": 0.333, "formation_energy_eV_per_atom": -0.323, "structure_is_from": "the Materials Project"}], "energy_above_that_mixture_meV_per_atom": 6}, "notes_on_the_results": {"notes": ["The relaxed crystal is itself among the listed phases, one from Alexandria.", "The magnetic order is undecided, since a rougher run with opposed spins, which are slight within the atomic spheres, ended near or below parallel spins and wasn't followed up. DFT often gives a metal weak moments that the real one lacks, so this one's may not be real."]}, "run_times": {"relaxation_and_ground_state": ["The learned potential PET-MAD, first guess at the structure, which DFT may not use (6 atoms): 9 s on 4 vCPUs (AMD EPYC).", "r²SCAN single point, 11 runs: from 7 s (6 atoms, 196 k-points, light settings) to 29 s (12 atoms, 100 k-points, spin-polarised, light settings) on 4 vCPUs (AMD EPYC), summing to 2.5 min.", "r²SCAN single point (12 atoms, 128 k-points, spin-polarised, light settings): 14 s on 16 vCPUs (AMD EPYC).", "r²SCAN relaxation, 2 runs (6 atoms, spin-polarised, 5 steps): 11 s (256 k-points) and 24 s (588 k-points) on 16 vCPUs (AMD EPYC).", "r²SCAN single point with band energies (6 atoms, 588 k-points, bands at 149 k-points, spin-polarised): 13 s on 16 vCPUs (AMD EPYC).", "Together these used 27 vCPU-minutes."]}}